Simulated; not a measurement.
{"step": "SiFN(CH3)2* → N(CH3)2* + SiF*", "face": "IrSi(011)", "about": "Part of a network of reactions for the thermal atomic layer deposition of IrSi on itself. The slab was cut from the crystal at rev-vdW-DF2's lattice (a = 5.556, b = 3.295, c = 6.265 Å), and is 7.4 Å thick, with its lowest 50% of atoms held and Si outermost. In rev-vdW-DF2 it had the lowest surface energy, by only 1 to 3%, of 38 endings of 9 low-index faces that aren't polar, each in its smallest cell, at chemical potentials midway between those of the film's equilibria with its two neighbouring solids. In rev-vdW-DF2's tests of this slab with Cl, CO and an adatom, a finer k-mesh than the energies' moved an energy of adsorption by up to 0.03 eV (1.6%), and more held layers by 0.07 eV (4.1%), where the percentages are of those energies' mean size.", "method": "Plane-wave PAW DFT in our DFT code. rev-vdW-DF2 made the structures and vibrations, from starts that learned potentials proposed, and r²SCAN+rVV10, optB88-vdW and RPBE are single points on those structures. optB88-vdW is close kin to rev-vdW-DF2, so their agreement shows little, and RPBE has no dispersion, so it binds large fragments too weakly. A star marks what is adsorbed. Each fragment is alone in its cell on a clean face, where a film that grows is crowded and rough. Energies are electronic, with no zero-point energy unless they say so. The slab is Ir48Si48, with its lowest 48 atoms held, in a cell of 1.57 nm² by 25 Å, with a dipole correction. Its k-mesh is 2×2 shifted for structures and 2×2 shifted for energies, which are extrapolated from a Gaussian smearing of 0.2 eV. Each energy had a search for lower electronic states. rev-vdW-DF2's also tested for a magnet, and the other methods have spin only where it found one. Wavenumbers are with the slab held still, so by the reduced mass the stretch of a bond to one of its atoms is too low, by up to about half where that atom is much the lighter. Reactants and products are each at their lowest found, and apart, from runs that aren't among those timed here. Atoms count as bonded within 1.22 times the sum of their covalent radii plus 0.1 Å, and hollows of different stacking aren't told apart.", "search": "The learned potential PET-MAD began 18 scans and 40 guesses with the bonds half made, and refined the lowest, which it also tried at 24 other places. Another learned potential climbed from 32 copies of the lowest tops. DFT tried 3 of the lowest paths, and a lower one may exist. Moves between sites and conformers are taken to be faster than the step. One calculator jumped between all these structures, which is the likely cause of any warning on its trajectory's energy.", "known_errors": ["Against 15 barriers of small molecules on Ru, Rh, Ir and NiAl, derived from measurements (three are those of functionals that match molecular beams, one of them RPBE), the mean absolute error was 0.41 eV (46% of the mean size) in rev-vdW-DF2, 0.50 (55%) in r²SCAN+rVV10, 0.35 (39%) in optB88-vdW and 0.16 (18%) in RPBE. On average rev-vdW-DF2 put the 7 from the gas 0.56 eV (77%) too low, the 5 splittings on the surface 0.29 eV (31%) too low and the 3 recombinations 0.28 eV (22%) too high. In rev-vdW-DF2, 29 differences between them of over 0.2 eV (0.87 on average) were 58% off, and 86% had the right sign. So rev-vdW-DF2 missed our pass mark (0.2 eV and 25%, with differences under 50% off and 85% right in sign). RPBE met it. Trends between faces are barely tested. No measured case had a halogen, a precursor or a large ligand, or was on Mo or a silicide.", "A random 162 steps were searched again on PET-MAD alone, about three times as hard and from another seed. In rev-vdW-DF2 its top was over 0.1 eV lower (about 14% of a typical barrier) in 24, and that much higher in 11. Only 10 of the lower ones were converged saddles that lead to the products, and those were at most 0.5 eV lower.", "As a test of the program alone, VASP made r²SCAN+rVV10 single points on the same structures for 1099 steps of smaller fragments without spin. Its barriers differed from our DFT code's by a mean 0.004 eV (0.6% of their mean size), and by at most 0.03."], "outcome": "The top is a saddle that was converged on DFT's forces, with a negative curvature along its mode. DFT relaxations from its two sides gave the structures before and after it. Those could stop at 0.05 eV/Å, so either may be a shelf and no true minimum.", "top_above_the_reactants_eV": {"rev-vdW-DF2": 0.8, "r²SCAN+rVV10": 0.88, "optB88-vdW": 0.84, "RPBE": 0.65, "range": "0.23 eV, 29% of their mean size (0.08 eV without RPBE)"}, "reaction_energy_eV": {"rev-vdW-DF2": 0.73, "r²SCAN+rVV10": 0.83, "optB88-vdW": 0.74, "RPBE": 0.4, "range": "0.43 eV, 64% of their mean size (0.10 eV without RPBE)", "signs": "agree"}, "rates": {"about": "By transition-state theory, at kT/h over the highest in free energy of the top and the two sides, with no tunnelling, diffusion or count of equivalent paths. Where two fragments meet, a constant is per site, and is to be multiplied by both coverages. The adsorbate's atoms vibrate harmonically on a rigid slab, with imaginary modes and those under 50 cm⁻¹ raised to that, which understates the entropy of what is loosely bound.", "°C": [200, 300, 400], "forward": {"rev-vdW-DF2_zero_point_change_to_the_top_eV": -0.06, "rev-vdW-DF2_prefactor_over_the_top_at_300_°C_per_s": "3.6e+13", "log10_rate_constant_per_s": {"rev-vdW-DF2": [5.5, 7.0, 8.0], "r²SCAN+rVV10": [4.7, 6.3, 7.5], "optB88-vdW": [5.1, 6.6, 7.7], "RPBE": [7.1, 8.3, 9.1], "range": [2.4, 2.0, 1.6], "range_without_RPBE": [0.8, 0.7, 0.5]}}, "backward": {"rev-vdW-DF2_zero_point_change_to_the_top_eV": 0.01, "rev-vdW-DF2_prefactor_over_the_top_at_300_°C_per_s": "8.0e+11", "log10_rate_constant_per_s": {"rev-vdW-DF2": [11.1, 11.2, 11.3], "r²SCAN+rVV10": [11.3, 11.4, 11.5], "optB88-vdW": [10.7, 10.9, 11.0], "RPBE": [9.1, 9.6, 9.9], "range": [2.2, 1.8, 1.6], "range_without_RPBE": [0.6, 0.5, 0.5]}}}, "in_rev-vdW-DF2": {"apart": {"SiFN(CH3)2*": "N to 1 Si; Si to 2 Ir and 1 Si", "N(CH3)2*": "N to 1 Si", "SiF*": "Si to 3 Ir and 2 Si"}, "along_the_path": {"before": {"eV_against_the_top_on_the_structures_mesh": -0.39, "parting_N5–Si10_Å": 1.91, "bonded": "N to 1 Si; Si to 2 Ir and 1 Si"}, "top": {"eV_against_the_top_on_the_structures_mesh": 0.0, "parting_N5–Si10_Å": 2.65, "bonded": "N to 1 Si; Si to 3 Ir and 2 Si"}, "after": {"eV_against_the_top_on_the_structures_mesh": -0.24, "parting_N5–Si10_Å": 3.65, "bonded": "N to 1 Si; Si to 3 Ir and 2 Si"}}, "at_the_top": {"bonds_to_the_slab_Å": {"N5–Si(s)": [1.78], "Si10–Ir(s)": [2.3, 2.37, 2.99], "Si10–Si(s)": [2.75, 2.8]}, "own_bonds_Å": {"C1–N5": 1.46, "N5–C6": 1.46, "Si10–F11": 1.61}, "bader_charge_e": 0.15, "bader_charges_e": {"C1": 0.33, "N5": -1.39, "C6": 0.33, "Si10": 1.68, "F11": -0.86}, "work_function_eV": {"clean": 4.95, "with_it": 4.61}, "d_band_centre_of_the_bonded_atoms_when_clean_eV": -2.12, "largest_move_of_a_slab_atom_Å": 0.28, "wavenumbers_cm-1": "152i 79 90 101 112 126 184 195 260 290 292 309 329 529 854 929 1029 1070 1120 1133 1226 1382 1405 1414 1430 1434 1453 2894 2904 2954 2963 2995 3026", "structure_Å": "C1 0.00 0.00 2.88; H2 -0.62 0.18 3.77; H3 1.00 -0.35 3.20; H4 0.12 0.95 2.34; N5 -0.66 -0.99 2.03; C6 -0.89 -2.23 2.76; H7 -1.41 -2.97 2.13; H8 0.06 -2.69 3.09; H9 -1.50 -2.03 3.65; Si10 -2.82 0.15 0.98; F11 -3.34 0.27 2.50; Si(s) -0.43 -1.01 0.26; Si(s) -3.50 0.94 -1.62; Ir(s) -2.84 -1.35 -0.75; Ir(s) -1.30 1.23 -0.49; Ir(s) -5.38 -0.21 -0.52"}}, "run_times": ["a search for a fragment's poses with the learned potential PET-MAD (107 atoms): 735 s on 16 vCPUs (Intel Xeon).", "a search for a step's saddles with the learned potential PET-MAD (107 atoms): 980 s on 16 vCPUs (AMD EPYC).", "rev-vdW-DF2 search for a saddle and its ends in our DFT code, with the learned potential PET-MAD choosing the steps, 2 runs (107 atoms): 516 to 2,432 s each on 16 vCPUs (AMD EPYC, Intel Xeon).", "rev-vdW-DF2 relaxation of a slab in our DFT code (96 atoms): 55 s on 16 vCPUs (AMD EPYC).", "rev-vdW-DF2 single point on a slab in our DFT code, with a search for lower electronic states, 3 runs (96 to 107 atoms): 29 to 287 s each on 16 vCPUs (AMD EPYC).", "r²SCAN+rVV10 single point on a slab in our DFT code, with a search for lower electronic states, 2 runs (96 to 107 atoms): 116 to 504 s each on 16 vCPUs (AMD EPYC, Intel Xeon).", "optB88-vdW single point on a slab in our DFT code, with a search for lower electronic states, 2 runs (96 to 107 atoms): 31 to 62 s each on 16 vCPUs (AMD EPYC, Intel Xeon).", "RPBE single point on a slab in our DFT code, with a search for lower electronic states, 2 runs (96 to 107 atoms): 21 to 57 s each on 16 vCPUs (AMD EPYC).", "searches for saddles and their ends with a learned potential, and not DFT (107 atoms): 28 s on one shared H100.", "rev-vdW-DF2 force constants of an adsorbate by finite differences in our DFT code, 2 runs (107 atoms): 568 to 1,242 s each on 16 vCPUs (AMD EPYC, Intel Xeon)."]}